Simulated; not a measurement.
{"formula": "Sr2Zr7O16", "space_group": "R-3", "property": "lattice thermal conductivity", "of": {"temperature_K": 300}, "method": {"name": "the phonons' Boltzmann equation with three-phonon, four-phonon and isotope scattering, and wave-like tunnelling between branches, on forces from r²SCAN", "program": "The DFT code, phono3py 4.13 and FourPhonon 1.3, with our own scripts for the force constants", "known_error": "In our test of r²SCAN near 300 K on 44 crystals that are bonded in three dimensions, it lay typically 13% above single crystals' measured values and 50% above polycrystals', and one in ten was off by a factor of 2."}, "notes": ["The crystal is taken as perfectly ordered, and any mixing of its elements on one kind of site, as in a solid solution, would usually lower the conductivity, and greatly if their masses differ widely.", "The conductivity is a mean over directions, for the perfect lattice as it is at 0 K, whether or not that survives to this temperature.", "The force constants were fitted to the forces in 56 randomly displaced supercells, with Born charges found by perturbation theory with r²SCAN.", "The strongest bonds set the cubic forces' share, which says little of a loosely held atom.", "The carriers' medians are weighted by the heat that each mode carries, and that of the free path needn't be the product of the other two. These medians follow whichever modes still carry the heat, so more scattering can raise them.", "Branches are counted from the lowest at each wavevector.", "The phonons' mesh has 225 wavevectors, and a listed mode's share of the heat is that of all its equivalent wavevectors together. The modes nearest Γ also stand for the longer waves that the mesh misses, so their shares, and those of the lowest frequencies, depend on the mesh.", "Tunnelling between branches is in the conductivity, and is left out of the shares of the heat and of the medians.", "The grains' walls are taken to scatter every phonon.", "An element's sites are numbered in the order in which the structure lists them.", "Wavevectors q are in the reciprocal axes of the conventional cell.", "The remaining notes are on the crystal's structure and ground state.", "The gap in r²SCAN is typically 20 to 30% too narrow, by our tests."], "values": {"conductivity_W_per_m_K": 6.0, "conductivity_by_axis_W_per_m_K": {"a": 5.7, "b": 5.7, "c": 6.7}, "isotopically_pure_conductivity_W_per_m_K": 6.1, "conductivity_in_100_nm_grains_W_per_m_K": 4.1, "frequency_below_which_heat_is_carried_in_100_nm_grains_cm-1": {"50%": 88, "90%": 198}, "percent_of_heat_by_the_lowest_three_branches_in_100_nm_grains": 71, "lattice_thermal_diffusivity_mm2_per_s": 2.4, "isochoric_heat_capacity_MJ_per_m3_K": 2.52, "heat_carriers": {"median_free_path_nm": 39, "median_speed_km_per_s": 3.8, "median_lifetime_ps": 9.4, "percent_of_heat_capacity_that_carries_half_the_heat": 0.64}, "frequency_below_which_heat_is_carried_cm-1": {"50%": 75, "90%": 152}, "percent_of_heat_by_frequency_cm-1": {"0 to 25": 6, "25 to 50": 14, "50 to 75": 29, "75 to 100": 26, "100 to 125": 11, "125 to 150": 3, "150 to 175": 2, "175 to 200": 2, "200 to 225": 1, "225 to 250": 1, "over 250": 4}, "percent_of_heat_by_branch": {"1": 21, "2": 35, "3": 24, "4": 3, "5": 4, "6": 1, "7 to 75": 13}, "modes_that_carry_the_most_heat": [{"branch": 2, "at": "q = (1/5, 0, 0)", "equivalent_wavevectors": 6, "frequency_cm-1": 50, "speed_km_per_s": 3.9, "lifetime_ps": 32, "percent_of_heat": 7.0}, {"branch": 3, "at": "q = (0, 0, 1/3)", "equivalent_wavevectors": 2, "frequency_cm-1": 32, "speed_km_per_s": 7.7, "lifetime_ps": 86, "percent_of_heat": 6.3}, {"branch": 2, "at": "q = (0, 1/5, 1/3)", "equivalent_wavevectors": 6, "frequency_cm-1": 52, "speed_km_per_s": 3.9, "lifetime_ps": 24, "percent_of_heat": 4.6}, {"branch": 3, "at": "q = (1/5, 0, 0)", "equivalent_wavevectors": 6, "frequency_cm-1": 84, "speed_km_per_s": 6.3, "lifetime_ps": 6.8, "percent_of_heat": 3.8}, {"branch": 2, "at": "q = (1/5, 0, 1/3)", "equivalent_wavevectors": 6, "frequency_cm-1": 51, "speed_km_per_s": 3.8, "lifetime_ps": 20, "percent_of_heat": 3.7}, {"branch": 3, "at": "q = (1/5, 0, 1/3)", "equivalent_wavevectors": 6, "frequency_cm-1": 90, "speed_km_per_s": 6.2, "lifetime_ps": 6.4, "percent_of_heat": 3.1}, {"branch": 1, "at": "q = (0, 0, 1/3)", "equivalent_wavevectors": 2, "frequency_cm-1": 17, "speed_km_per_s": 4.2, "lifetime_ps": 140, "percent_of_heat": 3.1}, {"branch": 2, "at": "q = (0, 0, 1/3)", "equivalent_wavevectors": 2, "frequency_cm-1": 17, "speed_km_per_s": 4.2, "lifetime_ps": 140, "percent_of_heat": 3.1}], "heat_capacity_weighted_anharmonic_linewidth_percent_of_frequency": 2.3, "cubic_forces_at_classical_thermal_displacements_percent_of_harmonic": 13, "four_phonon_percent_of_heat_carrying_phonons_scattering": 3, "tunnelling_percent_of_conductivity": 12}, "structure": {"cell": {"a": 6.417, "c": 26.833}, "sites": [["Sr", "6c", 0, 0, 0.3335], ["Zr", "3a", 0, 0, 0], ["Zr", "18f", 0.0015, 0.3715, 0.885], ["O", "6c", 0, 0, 0.2367], ["O", "6c", 0, 0, 0.4283], ["O", "18f", 0.0057, 0.2802, 0.9577], ["O", "18f", 0.0135, 0.2898, 0.1367]], "relaxed_in": "r²SCAN", "starting_structure": "a calculated one from the Materials Project"}, "ground_state": {"method": "r²SCAN", "program": "dft", "energy_above_hull_meV_per_atom": 0, "magnetic_order": "none"}, "notes_on_the_results": {"notes": ["The conductivity would be 3% higher without four-phonon scattering, and unchanged in the relaxation-time approximation.", "Our own correction for the longest sound waves, which phono3py's mesh samples poorly, gives 4% of the conductivity.", "Tunnelling isn't calculated again for the mean values without four-phonon scattering, with one isotope of each element and in grains, but is held at 0.72 W/(m K).", "By the fitted force constants, the lowest optical mode at Γ is 107 cm⁻¹, moving the atoms mostly perpendicular to c, with 58% of its kinetic energy on Sr, 32% on Zr (24% on Zr2) and 10% on O; and the lowest mode of the waves that double the cell, at q = (0, 0, 3/2), is 70 cm⁻¹, moving the atoms mostly perpendicular to c, with 77% of its kinetic energy on Zr (77% on Zr2) and 23% on O (14% on O4).", "A separate calculation of its harmonic spectrum, by frozen waves, found no imaginary mode at its own wavevectors."]}, "run_times": {"this_property": ["Drawing of randomly displaced supercells: 2 s on 4 vCPUs (AMD EPYC).", "r²SCAN single point, 60 runs: from 6 s (100 atoms, 2 k-points) to 31 s (125 atoms, 6 k-points) on 16 vCPUs (AMD EPYC), summing to 15 min.", "r²SCAN DFPT permittivity and Born charges with their ground state (25 atoms, 32 k-points, further k-points of its own for the field's response): 13 s on 16 vCPUs (AMD EPYC).", "phono3py and FourPhonon, phonon Boltzmann transport with three-phonon scattering and randomly sampled four-phonon processes, after a fit of force constants to given forces (25 atoms, 225 three-phonon q-points): 4.3 min on 16 vCPUs (AMD EPYC).", "Together these used 5.1 vCPU-hours."]}}